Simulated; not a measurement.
{"material": "amorphous Y₀.₆Dy₀.₄O₁.₅ on 4H-SiC", "family": "amorphous insulators on GaN and silicon carbide", "design": {"channel": "4H-SiC", "host": "Y", "guest": "Dy", "share": 0.4, "nitrogen": 0}, "what": "one cell of amorphous Y₀.₆Dy₀.₄O₁.₅", "formula": "Dy16Y24O60", "method": "Quenched from the melt with the learned potential PET-MAD, which also gave the vibrations, and relaxed with its cell in r²SCAN (our DFT code). The gap with vibrations is from one snapshot, so its difference from the gap at rest is noisy. A gap is at Γ. It passes over one filled level for every 20 anions, and up to as many empty ones that are spread over fewer than ten atoms. The optical permittivity is from r²SCAN in VASP.", "check_against_measurements": {"summary": "Barriers for holes were compared with 18 photoemission values from three groups, mostly of simple oxides on GaN. A change of insulator within one group's values was 0.63 eV off, against 1.03 eV for predicting no change, but among the metal oxides alone it was hardly better than predicting no change. Barriers for electrons failed the same check (1.6 eV off, no better than no change), and oxynitrides, the interface's own dipole and the other properties are unchecked.", "properties": {"barrier for holes": {"bar": "missed, with an error in a change of 0.63 eV, where 0.5 was allowed and predicting no change gives 1.03", "least_change_taken_as_resolved": "0.65 eV"}}, "failed": {"barrier for electrons": "an error in a change of 1.63 eV, against a bar of 0.50 and 1.60 for predicting no change"}}, "known_limit": "Against 12 measured cases on GaN and SiC, ten of this method's conduction edges were within about 0.8 eV, as often high as low. MgO's was about 3 eV too low, and that of an oxide of Al and Ti 1.5 eV too high. So a change in the barrier for electrons between insulators was no better than predicting none. Where our DFT code holds a lanthanide's 4f shell in the core, it uses pslibrary's PAW files with an added f projector. That projector was set by agreement with VASP, so a repeat in VASP isn't wholly independent.", "caveats": ["The learned potential treated Dy as Y. DFT has Dy with its 4f shell in the core, so the edges leave out any 4f levels.", "By our own rule, a cell is partly crystallised if its cations' strongest Bragg peak is over half a perfect crystal's. Glassy ones have 0.15 to 0.4 of it, and some lie between.", "The hybrid's gaps of these glasses can miss those of real films by about 2 eV either way. Silica's is 9.9 eV against a measured 8.9 (Afanas'ev and Stesmans, 2000), and MgO's barriers on GaN are 2.3 eV for holes and 0.1 for electrons, against a measured 1.2 and 2.8 (Supardan and colleagues, 2019)."], "quench_ps": 14.1, "partly_crystallised": true, "density_g_cm3": 6.239, "optical_permittivity_zz": 3.822, "gap_ev": {"r2scan": 3.738, "hse06": 4.738, "dielectric_dependent_pbe0": 5.576, "dielectric_dependent_pbe0_with_vibrations": 5.346}, "cations": {"Dy": {"anions_around": 6.312, "median_bond_angstrom": 2.292}, "Y": {"anions_around": 6.125, "median_bond_angstrom": 2.287}}, "largest_force_left_ev_angstrom": 0.04, "structure_from_learned_potential": {"lattice_angstrom": [[11.53, 0.0, 0.0], [0.0, 11.53, 0.0], [0.0, 0.0, 11.53]], "sites_fractional": [["Y", 0.8858, 0.1572, 0.4443], ["Y", 0.1873, 0.6442, 0.9748], ["O", 0.1416, 0.4982, 0.8557], ["Dy", 0.6618, 0.9443, 0.9162], ["Dy", 0.0112, 0.3837, 0.9885], ["O", 0.2596, 0.8918, 0.3338], ["Y", 0.801, 0.3275, 0.2221], ["Dy", 0.1169, 0.8653, 0.1793], ["O", 0.6127, 0.5956, 0.1085], ["O", 0.4518, 0.0655, 0.3887], ["Y", 0.9749, 0.6085, 0.2089], ["O", 0.9383, 0.3299, 0.3553], ["Y", 0.0112, 0.5802, 0.7403], ["Dy", 0.7356, 0.4889, 0.9809], ["O", 0.8932, 0.4735, 0.8663], ["O", 0.4079, 0.5338, 0.671], ["O", 0.242, 0.0112, 0.8573], ["Y", 0.0767, 0.394, 0.4903], ["O", 0.5452, 0.8074, 0.9848], ["O", 0.0299, 0.9796, 0.0454], ["Dy", 0.0818, 0.2328, 0.2434], ["Y", 0.6233, 0.2898, 0.4991], ["Y", 0.6106, 0.051, 0.2676], ["O", 0.7167, 0.1863, 0.3499], ["O", 0.7996, 0.8624, 0.0295], ["O", 0.6875, 0.0723, 0.0933], ["O", 0.4631, 0.3511, 0.415], ["O", 0.1629, 0.2472, 0.0603], ["Y", 0.2585, 0.4925, 0.21], ["O", 0.6963, 0.4288, 0.3568], ["Y", 0.3841, 0.1146, 0.7353], ["O", 0.3442, 0.7112, 0.4901], ["Dy", 0.4817, 0.6159, 0.9643], ["O", 0.7567, 0.933, 0.2779], ["Dy", 0.8469, 0.8286, 0.4067], ["Y", 0.5559, 0.4236, 0.7457], ["Y", 0.3795, 0.8919, 0.9219], ["Y", 0.8697, 0.0349, 0.1355], ["O", 0.1635, 0.8579, 0.5487], ["Dy", 0.3621, 0.9103, 0.5011], ["O", 0.6549, 0.348, 0.0994], ["O", 0.7859, 0.6962, 0.538], ["Y", 0.3477, 0.2722, 0.0148], ["Y", 0.2736, 0.4041, 0.7557], ["Dy", 0.8434, 0.3266, 0.7448], ["Y", 0.3694, 0.7422, 0.245], ["O", 0.161, 0.5818, 0.5993], ["O", 0.9362, 0.4472, 0.6166], ["O", 0.2005, 0.3705, 0.3427], ["O", 0.3393, 0.63, 0.09], ["O", 0.6891, 0.436, 0.6062], ["O", 0.2739, 0.2344, 0.8325], ["O", 0.2767, 0.0695, 0.5717], ["O", 0.022, 0.8296, 0.3447], ["O", 0.1224, 0.7523, 0.8062], ["O", 0.2894, 0.8838, 0.0962], ["O", 0.1812, 0.6742, 0.2583], ["Y", 0.8322, 0.0308, 0.7031], ["Dy", 0.1392, 0.7037, 0.4403], ["O", 0.453, 0.1401, 0.1053], ["O", 0.3648, 0.8815, 0.6972], ["Y", 0.3019, 0.6962, 0.6861], ["O", 0.4138, 0.5689, 0.3132], ["O", 0.7137, 0.8881, 0.7431], ["O", 0.8097, 0.6917, 0.2703], ["O", 0.0732, 0.1928, 0.4813], ["Y", 0.6775, 0.7771, 0.1585], ["Y", 0.6255, 0.2009, 0.9732], ["O", 0.3951, 0.389, 0.1454], ["O", 0.1107, 0.5042, 0.0967], ["O", 0.79, 0.196, 0.6046], ["O", 0.2229, 0.1219, 0.3023], ["O", 0.9996, 0.5661, 0.3988], ["O", 0.8827, 0.7068, 0.7981], ["O", 0.5155, 0.8705, 0.2407], ["O", 0.255, 0.3589, 0.5709], ["O", 0.5, 0.0508, 0.8764], ["O", 0.9927, 0.9845, 0.7982], ["Dy", 0.3563, 0.0239, 0.2178], ["Y", 0.1066, 0.0058, 0.4316], ["O", 0.9258, 0.2261, 0.1119], ["O", 0.3445, 0.7067, 0.8711], ["O", 0.6871, 0.3449, 0.8598], ["O", 0.9126, 0.9815, 0.5235], ["Dy", 0.314, 0.2199, 0.4464], ["O", 0.9933, 0.2537, 0.8402], ["Dy", 0.1523, 0.9227, 0.7199], ["Dy", 0.0971, 0.121, 0.9208], ["Y", 0.9557, 0.8326, 0.9212], ["Dy", 0.7226, 0.705, 0.7155], ["O", 0.754, 0.105, 0.8603], ["O", 0.9846, 0.0668, 0.289], ["O", 0.4938, 0.2555, 0.6539], ["O", 0.4217, 0.4199, 0.8918], ["Dy", 0.3665, 0.5021, 0.4883], ["O", 0.8748, 0.4733, 0.1146], ["O", 0.6291, 0.5857, 0.8381], ["Y", 0.8167, 0.5226, 0.4711], ["Y", 0.5448, 0.4522, 0.2363], ["O", 0.0395, 0.735, 0.0637]]}, "structure_after_r2scan": {"lattice_angstrom": [[11.6, -0.706, 0.249], [-0.706, 11.523, 0.22], [0.249, 0.22, 11.391]], "sites_fractional": [["Y", 0.88, 0.1546, 0.443], ["Y", 0.1686, 0.6415, 0.959], ["O", 0.1059, 0.4975, 0.8513], ["Dy", 0.6826, 0.9492, 0.9307], ["Dy", 0.9917, 0.369, 0.9805], ["O", 0.2479, 0.9153, 0.3288], ["Y", 0.7996, 0.3209, 0.2182], ["Dy", 0.1221, 0.8591, 0.1798], ["O", 0.6253, 0.6004, 0.0896], ["O", 0.4598, 0.0643, 0.3717], ["Y", 0.9805, 0.5883, 0.2135], ["O", 0.9457, 0.3318, 0.3445], ["Y", 0.9796, 0.5722, 0.7427], ["Dy", 0.7362, 0.5008, 0.9669], ["O", 0.8653, 0.4201, 0.8577], ["O", 0.4474, 0.572, 0.6181], ["O", 0.2689, 0.9807, 0.8656], ["Y", 0.0633, 0.4076, 0.4958], ["O", 0.5655, 0.788, 0.9019], ["O", 0.0344, 0.9701, 0.0583], ["Dy", 0.096, 0.2504, 0.2506], ["Y", 0.5983, 0.2762, 0.4667], ["Y", 0.6154, 0.0271, 0.2655], ["O", 0.7163, 0.1768, 0.3474], ["O", 0.8004, 0.8629, 0.0521], ["O", 0.7084, 0.0726, 0.0975], ["O", 0.4522, 0.3642, 0.3971], ["O", 0.2221, 0.1996, 0.0953], ["Y", 0.2696, 0.5186, 0.1922], ["O", 0.6961, 0.4191, 0.3434], ["Y", 0.404, 0.0926, 0.7446], ["O", 0.3347, 0.7311, 0.4569], ["Dy", 0.4689, 0.603, 0.9546], ["O", 0.7608, 0.9243, 0.3015], ["Dy", 0.8481, 0.8247, 0.4308], ["Y", 0.5146, 0.4234, 0.7172], ["Y", 0.3944, 0.8708, 0.9394], ["Y", 0.8848, 0.0317, 0.1498], ["O", 0.1522, 0.8581, 0.5498], ["Dy", 0.349, 0.9309, 0.4907], ["O", 0.6588, 0.3516, 0.0942], ["O", 0.7904, 0.6902, 0.5785], ["Y", 0.3773, 0.2922, 0.9992], ["Y", 0.2138, 0.3671, 0.7759], ["Dy", 0.7722, 0.3132, 0.7248], ["Y", 0.3694, 0.7722, 0.2455], ["O", 0.1494, 0.591, 0.6004], ["O", 0.9106, 0.4412, 0.615], ["O", 0.2075, 0.4157, 0.3522], ["O", 0.3377, 0.679, 0.0738], ["O", 0.6685, 0.4046, 0.5939], ["O", 0.3049, 0.2144, 0.8387], ["O", 0.2624, 0.0659, 0.5904], ["O", 0.0173, 0.8338, 0.3491], ["O", 0.0831, 0.741, 0.8176], ["O", 0.304, 0.9131, 0.1077], ["O", 0.1762, 0.6771, 0.2527], ["Y", 0.8841, 0.0537, 0.7192], ["Dy", 0.1322, 0.7093, 0.4407], ["O", 0.4709, 0.1709, 0.1003], ["O", 0.376, 0.8835, 0.6752], ["Y", 0.3229, 0.6883, 0.6643], ["O", 0.4338, 0.5929, 0.2879], ["O", 0.7959, 0.8905, 0.7952], ["O", 0.7987, 0.6712, 0.3115], ["O", 0.0637, 0.2085, 0.5024], ["Y", 0.6932, 0.7564, 0.1855], ["Y", 0.6292, 0.1942, 0.982], ["O", 0.4096, 0.4451, 0.0982], ["O", 0.1124, 0.48, 0.0983], ["O", 0.7885, 0.1752, 0.6054], ["O", 0.2249, 0.1534, 0.3397], ["O", 0.9874, 0.5673, 0.4074], ["O", 0.8433, 0.6596, 0.8557], ["O", 0.5422, 0.8559, 0.2024], ["O", 0.2473, 0.3812, 0.5888], ["O", 0.5202, 0.0342, 0.888], ["O", 0.0301, 0.9879, 0.8101], ["Dy", 0.335, 0.0772, 0.2151], ["Y", 0.0988, 0.0133, 0.4448], ["O", 0.9415, 0.2277, 0.1189], ["O", 0.3281, 0.7014, 0.8521], ["O", 0.6063, 0.3179, 0.8411], ["O", 0.9158, 0.9823, 0.5352], ["Dy", 0.2993, 0.2371, 0.493], ["O", 0.0702, 0.2497, 0.8621], ["Dy", 0.1667, 0.903, 0.728], ["Dy", 0.1445, 0.1007, 0.9359], ["Y", 0.9439, 0.825, 0.9264], ["Dy", 0.7072, 0.7174, 0.7534], ["O", 0.7723, 0.1321, 0.8519], ["O", 0.9925, 0.0796, 0.2996], ["O", 0.4631, 0.2377, 0.6145], ["O", 0.3724, 0.4473, 0.8592], ["Dy", 0.3638, 0.5179, 0.4586], ["O", 0.8734, 0.4765, 0.1025], ["O", 0.6108, 0.5577, 0.8292], ["Y", 0.8, 0.5294, 0.475], ["Y", 0.5519, 0.4588, 0.2234], ["O", 0.0334, 0.7238, 0.0682]]}, "run_times": ["r²SCAN and HSE06 on the channel's crystal in our DFT code (8 atoms): 8 s on 16 vCPUs (Intel Xeon).", "melt, quench and vibrations of the glass with PET-MAD, 6 runs (100 atoms): 1,323 to 1,391 s each on 4 vCPUs (AMD EPYC, Intel Xeon).", "r²SCAN relaxation of the glass in our DFT code, 6 runs (100 atoms): 88 to 778 s each on 16 vCPUs (AMD EPYC, Intel Xeon).", "levels of the glass in our DFT code, once with HSE06 and twice with dielectric-dependent PBE0, 6 runs (100 atoms): 237 to 447 s each on 16 vCPUs (AMD EPYC, Intel Xeon).", "melt and quench of the insulator on the channel with PET-MAD, 10 runs (275 atoms): 742 to 2,177 s each on 16 vCPUs (AMD EPYC, Intel Xeon).", "r²SCAN relaxation of the stack in our DFT code, 10 runs (371 atoms): 262 to 1,004 s each on 16 vCPUs (AMD EPYC, Intel Xeon)."]}